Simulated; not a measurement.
{"material": "amorphous Si₀.₇Hf₀.₃O₂ on Si", "family": "amorphous insulators on silicon, germanium and other cubic channels", "design": {"channel": "Si", "host": "Si", "guest": "Hf", "share": 0.3, "nitrogen": 0}, "what": "one periodic stack of amorphous Si₀.₇Hf₀.₃O₂ and Si(001), with two interfaces", "formula": "Hf12O96Si116", "method": "A stack is periodic, with two abrupt interfaces on Si(001), and has no native oxide, interlayer, hydrogen or fixed charge. The insulator has just enough extra anions to take the electrons of the faces' cut bonds. The insulator was melted and quenched between the faces by the learned potential PET-MAD, with every mass set to 25 u, under restraints that keep the channel whole, its back bonds free of anions, the anions apart and the film unpolarised. Then r²SCAN relaxed it for up to about eight steps at one k-point, with the channel's inner planes held, and lined up the two sides by the potentials at their atoms. The insulator's edges are medians over 6 cells of the glass alone, which PET-MAD quenched and r²SCAN relaxed. They are from PBE0 with 1/ε∞ of exact exchange, in one snapshot of PET-MAD's zero-point and 300 K vibrations. The channel's edges are HSE06's at r²SCAN's lattice, with the valence edge raised as spin–orbit coupling raises r²SCAN's. The code is our DFT code, but for the channel's lattice and spin–orbit shift and the glass's ε∞, which are VASP's.", "check_against_measurements": {"summary": "This method failed its check, against internal photoemission from one group on 12 channels and photoemission from seven groups on silicon. Between channels, a change in the insulator's conduction edge over the channel's valence edge was 0.68 eV off (root mean square), where 0.5 was allowed and predicting no change gives 0.70. A change of insulator was 0.69 eV off for electrons, against 0.64, and 0.87 for holes, against 0.92. Without silica, both were about twice as far off as predicting no change. Against internal photoemission, the conduction edges of insulators other than silica lay 0.5 eV too low on silicon, on average, and 0.5 eV too high on germanium. Barriers for holes were 0.7 eV too high on average, and Al₂O₃'s and HfO₂'s on silicon 0.9 to 2.3 eV too high. Nine of the alloy channels weren't compared, SiGe among them. The channel's gap, which the barrier for electrons subtracts, is unchecked, as are the density, the permittivity and the bonds.", "properties": {}}, "caveats": ["The potential feels no long-range field, and it sets where the ions near the interface end up, and so the interface's dipole. Melting eight pairs again in r²SCAN moved their mean barriers by up to 0.7 eV, and the standard errors leave that out.", "A stack has a gap if r²SCAN gives it over 0.3 eV at its one k-point. The others are averaged in, and the mean is unsound if they are the majority.", "By our own rule, a cell is partly crystallised if its cations' strongest Bragg peak is over half a perfect crystal's. Glassy ones have 0.15 to 0.4 of it, and some lie between.", "The hybrid's gaps of these glasses can miss those of real films by about 2 eV either way. Silica's is 9.9 eV against a measured 8.9 (Afanas'ev and Stesmans, 2000)."], "against_photoemission": "This very pair wasn't compared. In the check's Si₀.₆Hf₀.₄O₂ on Si, the insulator's conduction edge over the channel's valence edge is 0.28 eV above one group's measured value, and the barrier for holes is 1.22 eV above one group's measured value. This design may miss by another amount.", "this_stack": {"electron_barrier_ev": 2.37, "hole_barrier_ev": 4.959, "r2scan_gap_at_one_k_point_ev": 1.258}, "mean_of_all_stacks": {"electron_barrier_ev": 2.41, "hole_barrier_ev": 4.919, "percent_with_a_gap": 90.0}, "partly_crystallised": false, "strongest_bragg_peak_of_the_cations": 0.188, "mean_atom_of_the_channel_faces": {"bonds_to_insulator_anions": 2.0, "bonds_to_insulator_cations": 0.0, "bonds_along_the_face": 0.0, "share_with_under_four_bonds": 0.0}, "largest_force_left_ev_angstrom": 0.052, "quench_ps": 13.8, "structure_from_learned_potential": {"lattice_angstrom": [[10.88, 0.0, 0.0], [0.0, 10.88, 0.0], [0.0, 0.0, 32.226]], "sites_fractional": [["Si", 0.9505, 0.9598, 0.4317], ["Si", 0.2846, 0.2551, 0.4284], ["Si", 0.0405, 0.5271, 0.423], ["Si", 0.2457, 0.7378, 0.422], ["Si", 0.5321, 0.0098, 0.4171], ["Si", 0.7165, 0.2319, 0.4192], ["Si", 0.5425, 0.5667, 0.4207], ["Si", 0.7592, 0.752, 0.4102], ["Si", 0.1389, 0.3693, 0.3852], ["Si", 0.3801, 0.1219, 0.3808], ["Si", 0.119, 0.88, 0.3865], ["Si", 0.3845, 0.6385, 0.3772], ["Si", 0.6203, 0.3887, 0.3819], ["Si", 0.8748, 0.1226, 0.3849], ["Si", 0.6352, 0.8806, 0.3718], ["Si", 0.8917, 0.6185, 0.3774], ["Si", 0.0041, 0.2501, 0.3418], ["Si", 0.246, 0.0003, 0.3405], ["Si", 0.0071, 0.7558, 0.3379], ["Si", 0.2551, 0.4997, 0.3394], ["Si", 0.4997, 0.2551, 0.3386], ["Si", 0.7607, 0.0101, 0.3354], ["Si", 0.5036, 0.7569, 0.3341], ["Si", 0.7537, 0.4989, 0.3378], ["Si", 0.125, 0.125, 0.2954], ["Si", 0.375, 0.375, 0.2954], ["Si", 0.125, 0.625, 0.2954], ["Si", 0.375, 0.875, 0.2954], ["Si", 0.625, 0.125, 0.2954], ["Si", 0.875, 0.375, 0.2954], ["Si", 0.625, 0.625, 0.2954], ["Si", 0.875, 0.875, 0.2954], ["Si", 0.0, 0.0, 0.2532], ["Si", 0.25, 0.25, 0.2532], ["Si", 0.0, 0.5, 0.2532], ["Si", 0.25, 0.75, 0.2532], ["Si", 0.5, 0.0, 0.2532], ["Si", 0.75, 0.25, 0.2532], ["Si", 0.5, 0.5, 0.2532], ["Si", 0.75, 0.75, 0.2532], ["Si", 0.125, 0.375, 0.211], ["Si", 0.375, 0.125, 0.211], ["Si", 0.125, 0.875, 0.211], ["Si", 0.375, 0.625, 0.211], ["Si", 0.625, 0.375, 0.211], ["Si", 0.875, 0.125, 0.211], ["Si", 0.625, 0.875, 0.211], ["Si", 0.875, 0.625, 0.211], ["Si", 0.0, 0.25, 0.1688], ["Si", 0.25, 0.0, 0.1688], ["Si", 0.0, 0.75, 0.1688], ["Si", 0.25, 0.5, 0.1688], ["Si", 0.5, 0.25, 0.1688], ["Si", 0.75, 0.0, 0.1688], ["Si", 0.5, 0.75, 0.1688], ["Si", 0.75, 0.5, 0.1688], ["Si", 0.125, 0.125, 0.1266], ["Si", 0.375, 0.375, 0.1266], ["Si", 0.125, 0.625, 0.1266], ["Si", 0.375, 0.875, 0.1266], ["Si", 0.625, 0.125, 0.1266], ["Si", 0.875, 0.375, 0.1266], ["Si", 0.625, 0.625, 0.1266], ["Si", 0.875, 0.875, 0.1266], ["Si", 0.9973, 0.9996, 0.0843], ["Si", 0.2511, 0.2482, 0.0833], ["Si", 0.0037, 0.4945, 0.0857], ["Si", 0.255, 0.7442, 0.0868], ["Si", 0.4989, 0.9978, 0.0824], ["Si", 0.7511, 0.2467, 0.0832], ["Si", 0.5006, 0.4983, 0.0825], ["Si", 0.7469, 0.7512, 0.0821], ["Si", 0.1302, 0.3767, 0.041], ["Si", 0.3539, 0.1071, 0.0402], ["Si", 0.1148, 0.8547, 0.0489], ["Si", 0.3752, 0.6277, 0.0408], ["Si", 0.6152, 0.3616, 0.0403], ["Si", 0.8809, 0.125, 0.039], ["Si", 0.6277, 0.8793, 0.036], ["Si", 0.8699, 0.6097, 0.0455], ["Si", 0.9891, 0.2739, 0.9981], ["Si", 0.2213, 0.9594, 0.9993], ["Si", 0.0131, 0.7131, 0.0058], ["Si", 0.231, 0.5241, 0.9988], ["Si", 0.5045, 0.2065, 0.0008], ["Si", 0.7388, 0.0296, 0.9929], ["Si", 0.4615, 0.7852, 0.9993], ["Si", 0.7684, 0.467, 0.0032], ["O", 0.0758, 0.1262, 0.7989], ["O", 0.6631, 0.2229, 0.7173], ["O", 0.1153, 0.415, 0.7248], ["O", 0.868, 0.7791, 0.729], ["Si", 0.3657, 0.6402, 0.8483], ["O", 0.3471, 0.9648, 0.5165], ["Si", 0.9763, 0.0762, 0.5236], ["O", 0.8747, 0.368, 0.99], ["O", 0.3347, 0.8653, 0.9029], ["O", 0.1204, 0.621, 0.9858], ["Hf", 0.7642, 0.6304, 0.7463], ["O", 0.8366, 0.9256, 0.6432], ["O", 0.5047, 0.0332, 0.7416], ["O", 0.4675, 0.5647, 0.4646], ["Si", 0.2136, 0.8476, 0.8727], ["Si", 0.4675, 0.8052, 0.9076], ["Si", 0.3102, 0.2294, 0.6317], ["O", 0.0822, 0.8892, 0.7745], ["Si", 0.4144, 0.8575, 0.4909], ["O", 0.443, 0.8229, 0.5967], ["O", 0.8014, 0.0228, 0.9462], ["O", 0.7242, 0.3241, 0.9099], ["Hf", 0.7434, 0.2554, 0.6121], ["O", 0.4496, 0.5957, 0.7281], ["O", 0.351, 0.3233, 0.8911], ["Hf", 0.289, 0.1263, 0.528], ["O", 0.4063, 0.5905, 0.8041], ["Si", 0.3689, 0.194, 0.9143], ["O", 0.2609, 0.7422, 0.8405], ["O", 0.9889, 0.4931, 0.4689], ["O", 0.0648, 0.4406, 0.564], ["O", 0.4167, 0.5936, 0.5687], ["Hf", 0.96, 0.897, 0.9251], ["O", 0.1469, 0.6294, 0.433], ["O", 0.186, 0.9693, 0.8462], ["O", 0.5223, 0.4678, 0.9197], ["O", 0.658, 0.6595, 0.4325], ["O", 0.521, 0.5321, 0.654], ["O", 0.6976, 0.4655, 0.7373], ["O", 0.0207, 0.3613, 0.7967], ["O", 0.2507, 0.1844, 0.4711], ["Si", 0.1709, 0.4043, 0.6788], ["Si", 0.1551, 0.9997, 0.7976], ["O", 0.208, 0.2636, 0.6671], ["O", 0.5294, 0.3935, 0.5114], ["Si", 0.672, 0.4633, 0.9163], ["O", 0.9091, 0.2056, 0.5149], ["O", 0.7186, 0.6998, 0.8007], ["O", 0.4922, 0.9701, 0.8205], ["O", 0.0956, 0.808, 0.8977], ["Hf", 0.0601, 0.7322, 0.7447], ["O", 0.8815, 0.2206, 0.8425], ["Hf", 0.9564, 0.5366, 0.526], ["O", 0.6853, 0.1169, 0.6392], ["O", 0.4198, 0.8107, 0.7661], ["O", 0.9025, 0.0046, 0.5618], ["O", 0.502, 0.7437, 0.9513], ["Si", 0.5536, 0.3024, 0.5495], ["Si", 0.0957, 0.1769, 0.9106], ["O", 0.8087, 0.4304, 0.5265], ["O", 0.317, 0.5502, 0.8834], ["O", 0.6031, 0.3737, 0.5917], ["O", 0.4911, 0.7033, 0.8699], ["O", 0.8363, 0.8226, 0.8839], ["Si", 0.501, 0.7159, 0.5678], ["Hf", 0.6786, 0.5425, 0.6263], ["Si", 0.4265, 0.9591, 0.7744], ["Hf", 0.5584, 0.0955, 0.6858], ["O", 0.7413, 0.3768, 0.6606], ["O", 0.1116, 0.1061, 0.5383], ["O", 0.9765, 0.0005, 0.4796], ["Hf", 0.8893, 0.7645, 0.6668], ["O", 0.923, 0.2833, 0.6064], ["O", 0.4526, 0.1014, 0.8883], ["O", 0.7198, 0.5234, 0.9596], ["O", 0.348, 0.8793, 0.9881], ["O", 0.4351, 0.2345, 0.957], ["Hf", 0.266, 0.5006, 0.5725], ["O", 0.5178, 0.9237, 0.6662], ["O", 0.6352, 0.6713, 0.5849], ["O", 0.5794, 0.8948, 0.8917], ["O", 0.6885, 0.2288, 0.5418], ["O", 0.1761, 0.648, 0.5938], ["O", 0.8475, 0.8483, 0.4371], ["Hf", 0.8026, 0.166, 0.8933], ["Si", 0.1931, 0.9829, 0.6126], ["Si", 0.9358, 0.9489, 0.6073], ["O", 0.2254, 0.6646, 0.7537], ["O", 0.055, 0.0174, 0.6271], ["O", 0.7559, 0.6395, 0.675], ["Si", 0.7419, 0.3442, 0.712], ["O", 0.1738, 0.8845, 0.5742], ["Si", 0.0203, 0.2398, 0.8261], ["O", 0.501, 0.9246, 0.457], ["O", 0.7544, 0.2976, 0.4624], ["O", 0.621, 0.1215, 0.9858], ["O", 0.2635, 0.1134, 0.6], ["Si", 0.0955, 0.7556, 0.5747], ["O", 0.8876, 0.3334, 0.7262], ["O", 0.0595, 0.7365, 0.6848], ["O", 0.2883, 0.4943, 0.6744], ["O", 0.1143, 0.9724, 0.9651], ["O", 0.2884, 0.0166, 0.7758], ["O", 0.2888, 0.4525, 0.5128], ["O", 0.9429, 0.5616, 0.755], ["O", 0.235, 0.1339, 0.9208], ["O", 0.4337, 0.1904, 0.6548], ["Si", 0.9777, 0.421, 0.6073], ["O", 0.0283, 0.7048, 0.533], ["Si", 0.4095, 0.8487, 0.6451], ["O", 0.0408, 0.2499, 0.9508], ["Si", 0.9892, 0.4129, 0.7512], ["O", 0.6216, 0.1217, 0.4329], ["O", 0.2795, 0.9256, 0.6476], ["O", 0.9321, 0.7831, 0.9712], ["Si", 0.3761, 0.4512, 0.915], ["O", 0.1015, 0.2607, 0.8686], ["O", 0.6788, 0.0853, 0.86], ["O", 0.0668, 0.4491, 0.6459], ["O", 0.3854, 0.358, 0.4438], ["O", 0.9748, 0.7983, 0.6036], ["Hf", 0.7038, 0.7284, 0.8603], ["Si", 0.7919, 0.2927, 0.5101], ["O", 0.3009, 0.4675, 0.9581], ["Si", 0.4112, 0.442, 0.485], ["O", 0.3092, 0.7823, 0.4654], ["Si", 0.4073, 0.5828, 0.68], ["O", 0.8711, 0.5259, 0.6012], ["O", 0.4985, 0.7729, 0.5207], ["O", 0.9855, 0.0775, 0.9006], ["O", 0.3716, 0.7194, 0.6659], ["Si", 0.5487, 0.0201, 0.8629], ["O", 0.31, 0.3473, 0.6011], ["Si", 0.3708, 0.6704, 0.7624], ["O", 0.7141, 0.561, 0.881], ["O", 0.4451, 0.2048, 0.5495]]}, "structure_after_r2scan": {"lattice_angstrom": [[10.88, 0.0, 0.0], [0.0, 10.88, 0.0], [0.0, 0.0, 32.226]], "sites_fractional": [["Si", 0.9489, 0.9594, 0.4303], ["Si", 0.2852, 0.2544, 0.4271], ["Si", 0.0398, 0.5283, 0.4234], ["Si", 0.2431, 0.7381, 0.4223], ["Si", 0.5313, 0.0092, 0.416], ["Si", 0.7151, 0.2298, 0.4184], ["Si", 0.5428, 0.568, 0.4198], ["Si", 0.7592, 0.7523, 0.4098], ["Si", 0.1377, 0.3695, 0.386], ["Si", 0.3794, 0.1206, 0.3801], ["Si", 0.1172, 0.8794, 0.3866], ["Si", 0.3831, 0.6397, 0.3775], ["Si", 0.6207, 0.389, 0.382], ["Si", 0.8739, 0.1219, 0.3846], ["Si", 0.6346, 0.8794, 0.3715], ["Si", 0.8919, 0.6183, 0.3778], ["Si", 0.004, 0.25, 0.3415], ["Si", 0.245, 0.999, 0.34], ["Si", 0.0063, 0.7549, 0.3377], ["Si", 0.2546, 0.4997, 0.3395], ["Si", 0.5003, 0.2552, 0.3384], ["Si", 0.7597, 0.0093, 0.335], ["Si", 0.5025, 0.7562, 0.3339], ["Si", 0.754, 0.499, 0.3378], ["Si", 0.125, 0.125, 0.2954], ["Si", 0.375, 0.375, 0.2954], ["Si", 0.125, 0.625, 0.2954], ["Si", 0.375, 0.875, 0.2954], ["Si", 0.625, 0.125, 0.2954], ["Si", 0.875, 0.375, 0.2954], ["Si", 0.625, 0.625, 0.2954], ["Si", 0.875, 0.875, 0.2954], ["Si", 0.0, 0.0, 0.2532], ["Si", 0.25, 0.25, 0.2532], ["Si", 0.0, 0.5, 0.2532], ["Si", 0.25, 0.75, 0.2532], ["Si", 0.5, 0.0, 0.2532], ["Si", 0.75, 0.25, 0.2532], ["Si", 0.5, 0.5, 0.2532], ["Si", 0.75, 0.75, 0.2532], ["Si", 0.125, 0.375, 0.211], ["Si", 0.375, 0.125, 0.211], ["Si", 0.125, 0.875, 0.211], ["Si", 0.375, 0.625, 0.211], ["Si", 0.625, 0.375, 0.211], ["Si", 0.875, 0.125, 0.211], ["Si", 0.625, 0.875, 0.211], ["Si", 0.875, 0.625, 0.211], ["Si", 0.0, 0.25, 0.1688], ["Si", 0.25, 0.0, 0.1688], ["Si", 0.0, 0.75, 0.1688], ["Si", 0.25, 0.5, 0.1688], ["Si", 0.5, 0.25, 0.1688], ["Si", 0.75, 0.0, 0.1688], ["Si", 0.5, 0.75, 0.1688], ["Si", 0.75, 0.5, 0.1688], ["Si", 0.125, 0.125, 0.1266], ["Si", 0.375, 0.375, 0.1266], ["Si", 0.125, 0.625, 0.1266], ["Si", 0.375, 0.875, 0.1266], ["Si", 0.625, 0.125, 0.1266], ["Si", 0.875, 0.375, 0.1266], ["Si", 0.625, 0.625, 0.1266], ["Si", 0.875, 0.875, 0.1266], ["Si", 0.9963, 0.0008, 0.0847], ["Si", 0.2501, 0.2497, 0.0834], ["Si", 0.0021, 0.4964, 0.0858], ["Si", 0.2538, 0.7456, 0.0869], ["Si", 0.4975, 0.999, 0.0825], ["Si", 0.7497, 0.2482, 0.0835], ["Si", 0.499, 0.5, 0.0829], ["Si", 0.7454, 0.753, 0.0825], ["Si", 0.1294, 0.3791, 0.0411], ["Si", 0.3527, 0.1093, 0.0404], ["Si", 0.1128, 0.8565, 0.0494], ["Si", 0.3744, 0.629, 0.0407], ["Si", 0.6125, 0.3635, 0.0409], ["Si", 0.8797, 0.1269, 0.0393], ["Si", 0.6266, 0.8811, 0.0358], ["Si", 0.8673, 0.6124, 0.0458], ["Si", 0.985, 0.2788, 0.9993], ["Si", 0.2199, 0.9621, 0.0006], ["Si", 0.0107, 0.7158, 0.0067], ["Si", 0.2279, 0.5283, 0.9993], ["Si", 0.5025, 0.2105, 0.0018], ["Si", 0.7353, 0.0347, 0.994], ["Si", 0.4593, 0.7882, 0.9999], ["Si", 0.765, 0.4693, 0.0046], ["O", 0.0732, 0.1357, 0.8001], ["O", 0.6605, 0.2316, 0.7163], ["O", 0.112, 0.4227, 0.7242], ["O", 0.8627, 0.7883, 0.7308], ["Si", 0.3619, 0.6479, 0.8483], ["O", 0.3488, 0.9684, 0.5171], ["Si", 0.9778, 0.0758, 0.5222], ["O", 0.871, 0.3722, 0.9899], ["O", 0.3318, 0.8717, 0.9036], ["O", 0.1181, 0.6253, 0.9861], ["Hf", 0.7622, 0.6374, 0.7469], ["O", 0.8364, 0.9382, 0.6429], ["O", 0.5002, 0.0439, 0.7413], ["O", 0.4673, 0.5648, 0.4639], ["Si", 0.211, 0.8557, 0.8733], ["Si", 0.4645, 0.8115, 0.908], ["Si", 0.3064, 0.2356, 0.6311], ["O", 0.0784, 0.8985, 0.7765], ["Si", 0.4121, 0.8604, 0.4903], ["O", 0.45, 0.8292, 0.5961], ["O", 0.7996, 0.0292, 0.9471], ["O", 0.7202, 0.332, 0.9107], ["Hf", 0.7457, 0.2602, 0.611], ["O", 0.4475, 0.608, 0.7277], ["O", 0.3499, 0.3289, 0.8912], ["Hf", 0.2891, 0.1299, 0.5268], ["O", 0.4023, 0.601, 0.8036], ["Si", 0.3657, 0.201, 0.9154], ["O", 0.2571, 0.7503, 0.8408], ["O", 0.9841, 0.4972, 0.4695], ["O", 0.0638, 0.4433, 0.5627], ["O", 0.4148, 0.5991, 0.5694], ["Hf", 0.9597, 0.9045, 0.927], ["O", 0.1473, 0.6281, 0.4349], ["O", 0.1864, 0.979, 0.8471], ["O", 0.518, 0.4758, 0.9199], ["O", 0.6576, 0.6607, 0.4327], ["O", 0.5239, 0.5383, 0.6548], ["O", 0.6949, 0.4744, 0.7356], ["O", 0.0178, 0.3696, 0.797], ["O", 0.25, 0.1844, 0.4702], ["Si", 0.1699, 0.4118, 0.6784], ["Si", 0.1529, 0.0097, 0.7988], ["O", 0.2048, 0.2705, 0.6667], ["O", 0.5302, 0.3942, 0.511], ["Si", 0.6675, 0.4711, 0.9178], ["O", 0.9092, 0.2053, 0.5153], ["O", 0.7198, 0.7008, 0.802], ["O", 0.4891, 0.9821, 0.8206], ["O", 0.0915, 0.816, 0.8973], ["Hf", 0.0562, 0.7424, 0.7466], ["O", 0.8777, 0.2294, 0.8434], ["Hf", 0.9486, 0.5399, 0.5262], ["O", 0.6822, 0.1258, 0.6386], ["O", 0.4183, 0.8217, 0.7663], ["O", 0.9048, 0.0036, 0.5607], ["O", 0.5009, 0.7505, 0.9513], ["Si", 0.5536, 0.3047, 0.5495], ["Si", 0.0917, 0.1854, 0.9114], ["O", 0.8061, 0.4269, 0.5268], ["O", 0.3134, 0.555, 0.8824], ["O", 0.6043, 0.3775, 0.5912], ["O", 0.4868, 0.71, 0.87], ["O", 0.8338, 0.8273, 0.8852], ["Si", 0.5016, 0.7196, 0.5669], ["Hf", 0.6802, 0.5479, 0.6256], ["Si", 0.4233, 0.9703, 0.7747], ["Hf", 0.5554, 0.1039, 0.6853], ["O", 0.7431, 0.3826, 0.6597], ["O", 0.1127, 0.1055, 0.5378], ["O", 0.9774, 0.0012, 0.4785], ["Hf", 0.8866, 0.7803, 0.6689], ["O", 0.9267, 0.2851, 0.6071], ["O", 0.4487, 0.1061, 0.8899], ["O", 0.7132, 0.5282, 0.9617], ["O", 0.3456, 0.8818, 0.9884], ["O", 0.4309, 0.2415, 0.9583], ["Hf", 0.265, 0.5042, 0.5705], ["O", 0.5185, 0.9298, 0.6665], ["O", 0.636, 0.6728, 0.5833], ["O", 0.5764, 0.9008, 0.8913], ["O", 0.6873, 0.2278, 0.542], ["O", 0.1736, 0.6499, 0.5929], ["O", 0.8455, 0.8488, 0.4374], ["Hf", 0.8, 0.1745, 0.8948], ["Si", 0.1932, 0.9875, 0.6114], ["Si", 0.9369, 0.9538, 0.6068], ["O", 0.2227, 0.6769, 0.7536], ["O", 0.056, 0.0215, 0.6269], ["O", 0.76, 0.6482, 0.6733], ["Si", 0.7403, 0.3523, 0.7109], ["O", 0.1715, 0.8861, 0.5741], ["Si", 0.0164, 0.2492, 0.8272], ["O", 0.4985, 0.9258, 0.4562], ["O", 0.7529, 0.2937, 0.4622], ["O", 0.618, 0.1262, 0.9853], ["O", 0.2608, 0.12, 0.5995], ["Si", 0.0913, 0.758, 0.5751], ["O", 0.8845, 0.3412, 0.7267], ["O", 0.0571, 0.7541, 0.6872], ["O", 0.2891, 0.5, 0.6752], ["O", 0.1143, 0.9772, 0.9654], ["O", 0.2846, 0.0263, 0.776], ["O", 0.2907, 0.4528, 0.5118], ["O", 0.9409, 0.5689, 0.7556], ["O", 0.2309, 0.1426, 0.9212], ["O", 0.429, 0.1962, 0.6548], ["Si", 0.9798, 0.4234, 0.6062], ["O", 0.0202, 0.7085, 0.5341], ["Si", 0.4119, 0.855, 0.644], ["O", 0.0361, 0.2563, 0.9517], ["Si", 0.987, 0.4205, 0.7513], ["O", 0.62, 0.1206, 0.4328], ["O", 0.2825, 0.9323, 0.6459], ["O", 0.9317, 0.7882, 0.9719], ["Si", 0.3721, 0.4578, 0.9148], ["O", 0.0969, 0.2711, 0.8696], ["O", 0.6758, 0.0939, 0.8618], ["O", 0.0668, 0.4574, 0.6451], ["O", 0.3887, 0.3541, 0.4434], ["O", 0.9743, 0.8023, 0.6055], ["Hf", 0.7017, 0.7356, 0.8616], ["Si", 0.7907, 0.2899, 0.5096], ["O", 0.2951, 0.4744, 0.9574], ["Si", 0.4129, 0.441, 0.4837], ["O", 0.3045, 0.7854, 0.4659], ["Si", 0.4079, 0.5899, 0.6796], ["O", 0.8696, 0.5244, 0.5995], ["O", 0.4964, 0.775, 0.52], ["O", 0.9831, 0.0852, 0.9009], ["O", 0.3723, 0.7253, 0.6642], ["Si", 0.5456, 0.0284, 0.8637], ["O", 0.3082, 0.3544, 0.6009], ["Si", 0.3684, 0.6818, 0.7622], ["O", 0.7117, 0.5701, 0.8831], ["O", 0.4439, 0.2084, 0.5504]]}, "definitions": "The barrier for holes is the channel's valence edge less the insulator's, and that for electrons is the insulator's conduction edge less the channel's. By our own rule, the glass's valence edge passes over one filled level for every 20 anions, which in oxides usually puts it 0.2 to 0.7 eV under the highest, and with nitrogen can put it further. Its conduction edge passes over up to as many empty levels that are spread over fewer than ten atoms.", "run_times": ["r²SCAN and HSE06 on the channel's crystal in our DFT code (8 atoms): 26 s on 16 vCPUs (Intel Xeon).", "melt, quench and vibrations of the glass with PET-MAD, 6 runs (111 atoms): 2,100 to 2,562 s each on 4 vCPUs (AMD EPYC).", "r²SCAN relaxation of the glass in our DFT code, 6 runs (111 atoms): 136 to 384 s each on 16 vCPUs (AMD EPYC, Intel Xeon).", "levels of the glass in our DFT code, once with HSE06 and twice with dielectric-dependent PBE0, 6 runs (111 atoms): 381 to 595 s each on 16 vCPUs (AMD EPYC, Intel Xeon).", "melt and quench of the insulator on the channel with PET-MAD, 10 runs (224 atoms): 524 to 1,527 s each on 16 vCPUs (AMD EPYC, Intel Xeon).", "r²SCAN relaxation of the stack in our DFT code, 10 runs (224 atoms): 107 to 235 s each on 16 vCPUs (AMD EPYC, Intel Xeon)."]}